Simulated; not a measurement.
{"formula": "Ag2Au3Ga2", "space_group": "C2/m", "property": "surface energy and work function", "of": {"face": "(3 1 -1)", "termination": "AuGa, with Ag at 0.18 Å beneath it as cut"}, "method": {"name": "r²SCAN on a slab", "program": "dft", "known_error": "In our r²SCAN tests, work functions were 0.2 eV too low on average and up to 0.7 (37 faces of 16 crystals), and five elements' mean surface energies within 21% of measurement; compounds' are untested."}, "notes": ["The surface stress is rough: in our test on one face of a metal, it went from 0.8 to 1.9 N/m with the mesh and the thickness.", "The cut breaks 12.2 Ag–Au (2.95 to 3.08 Å), 8.1 Au–Au (2.80 to 3.11 Å), 8.1 Au–Ga (2.66 to 2.70 Å), 6.1 Ag–Ag (3.06 to 3.11 Å), 4.1 Ag–Ga (2.86 Å) and 4.1 Ga–Ga (3.11 Å) bonds per nm², for the two new faces together.", "The slab is bare and stoichiometric. A learned potential (PET-OMat) chose its cut and starting positions, from which r²SCAN relaxed it. A reconstruction may have been missed, and no other thickness was tried.", "The values leave out spin–orbit coupling."], "values": {"surface_energy_J_per_m2": 0.66, "work_function_eV": 4.58, "tensile_surface_stress_averaged_over_directions_N_per_m": 2.2, "outer_atoms_move_out_from_slab_middle_A": {"Au": -0.13, "Ga": 0.04}}, "structure": {"cell": {"a": 12.395, "b": 3.106, "c": 7.19, "beta": 118.27}, "sites": [["Ag", "4i", 0.3567, 0, 0.1735], ["Au", "2a", 0, 0, 0], ["Au", "4i", 0.0945, 0, 0.4452], ["Ga", "4i", 0.3128, 0, 0.7516]], "relaxed_in": "r²SCAN", "starting_structure": "a calculated one from the Alexandria database", "slab": {"atoms": 35, "thickness_A": 12.4, "surface_cell": {"a": 7.09, "b": 7.75, "gamma": 63.5}}}, "ground_state": {"method": "r²SCAN", "program": "dft", "energy_above_hull_meV_per_atom": 50, "magnetic_order": "none"}, "run_times": {"this_property": ["The learned potential PET-OMat, first guess at the structure, which DFT may not use (7 atoms): 7 s on 4 vCPUs (AMD EPYC).", "The learned potential PET-OMat, screening and relaxations of candidate slabs, 3 runs (at most 112 atoms): from 60 s (1 face) to 6.4 min (17 faces) on 16 vCPUs (AMD EPYC), summing to 8.5 min.", "r²SCAN relaxation in a fixed cell, 3 runs (35 atoms, cell with vacuum): from 77 s (30 k-points, 5 steps) to 89 s (36 k-points, 7 steps) on 16 vCPUs, summing to 4.2 min.", "r²SCAN single point, 6 runs: from 19 s (7 atoms, 2,088 k-points) to 2.2 min (35 atoms, 72 k-points, cell with vacuum) on 16 vCPUs, summing to 8.4 min.", "Together these used 5.6 vCPU-hours.", "These runs were for 3 cuts of its faces together."]}}